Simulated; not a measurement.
{"subject": "Diffusion of one Mo adatom on Al(111) with Ti in a quarter of its top layer", "series": ["Adatoms on Al(111) with Ti in a quarter of its top layer, in which the adatom changes", "Mo adatoms on Al(111), with a solute in a quarter of its top layer, in which the solute changes"], "substrate": "The cell has Al₆₀Ti₄ and one adatom, in 11.28 × 11.28 Å at 60°, and is 22.4 Å high. It was cut from the fcc crystal (a = 3.990 Å in r²SCAN+rVV10), with close-packed rows along x, and its lowest 32 atoms are held. The added element's arrangement is a chosen model, p(2×2), and wasn't compared with others, such as mixed, clustered or misfitted ones. The clean slab was relaxed in each semilocal method, also from one random shake, which found nothing lower by over 0.02 eV. No other reconstruction was tried, whatever the real face does.", "method": {"r²SCAN+rVV10": "Plane-wave PAW in the DFT code, with a cutoff of 450 eV (the middle of a smooth one), 3 × 3 k-points centred on Γ, Gaussian smearing of 0.15 eV extrapolated to zero, and a dipole correction. Spin is collinear, with a free moment. Each site and saddle is converged to 0.03 eV/Å on DFT's own forces, and each saddle's DFT curvature along its path is negative or nearly zero, unless a doubt says otherwise. Forces had an SCF tolerance of 1e-6 eV an atom, which is looser than the default. Each energy had the default, and the program's search for lower electronic states.", "PBEsol": "Converged in the same way at its own lattice constant (+0.6%), with a cutoff of 420 eV. r²SCAN+rVV10's points didn't give its barriers, so it had a search of its own, from those paths.", "RPBE": "Converged in the same way at its own lattice constant (+1.9%), with a cutoff of 420 eV. Its points began at r²SCAN+rVV10's, and it had no search of its own for other sites or paths.", "search": "The learned potential PET-MAD-S v1.6.0 and then PET-OMat-S v1.0.0, corrected to this case's 23 r²SCAN+rVV10 points, proposed the structures. From 9 unlike places it found 3 sites and traced 4 paths between sites, and 4 exchanges with one surface atom, of which DFT followed the lowest if it came within about 0.6 eV of the hops. Every energy here is DFT's, but which sites a saddle joins, and the stability of each point in other directions, rest on that corrected potential. An exchange that DFT didn't follow can still end far below the adatom's lowest site.", "left_out": "The energies have no zero-point or thermal part, and no spin–orbit coupling. The cell is neutral, and the surface has no defects but those named."}, "known_errors": ["No measurement on a strained, capped, alloyed or partly covered metal was compared. Against 87 measured barriers on flat faces, mostly of metals, r²SCAN+rVV10's median error is 26% (0.08 eV), more often too high than too low, which misses our mark of 20%. Between cases that share an adatom or a substrate and differ by over 0.1 eV, it has the right order in 169 of 186 pairs, with a mean error of 47% of the mean difference. The measurements have errors too, and those of different laboratories sometimes differ severalfold. On the 67 that all three have, the median errors are 25% in r²SCAN+rVV10, 26% in PBEsol and 19% in RPBE.", "Against 26 measured adsorption energies of metal atoms, nearly all on metals, r²SCAN+rVV10's median error is 26% (0.53 eV; always guessing the measured median gives 15%), and it binds too strongly in 21. That misses our mark of 10%.", "A harder search from other starts, begun on another potential, was made for 24 random cases of this sort. It changed none of 31 barriers by over 0.03 eV, and 2 more had a value in only one of the searches. Rearranged structures are only met by chance, and it met one over 0.1 eV below the usual search's lowest in 1 of those cases. In one its lowest site was 1.6 eV (20%) higher.", "In 15 random cases on flat metals, two more layers with a finer k-mesh and more vacuum changed barriers by a mean of 0.01 eV (2% of their mean size) and at most 0.03 eV, and adsorption energies by a mean of 0.04 eV (1% or less of their mean size) and at most 0.14 eV. In 1 case the larger cell gave no barrier. In one more the two cells' lowest sites were unlike structures, 2.8 eV apart.", "In 11 random cases on flat metals, a wider cell changed barriers by a mean of 0.01 eV (3% of their mean size) and at most 0.07 eV, and adsorption energies by a mean of 0.04 eV (1% of their mean size) and at most 0.11 eV. In one more the two cells' lowest sites were unlike structures, 1.1 eV apart."], "meanings": "An adsorption energy is from the clean slab and the free atom, and is negative where the atom binds. A barrier for hopping is the highest saddle on the lowest route that was found from the adatom's lowest site to a copy of it, less that site's energy. A structure counts as rearranged, and not as a site, if an atom of the slab has left its place, or if the adatom lies over 2 Å below where it would touch the slab from above (by covalent radii). In an exchange the adatom takes a surface atom's place, and that atom becomes the adatom. Its barrier also counts from the lowest site.", "energies_eV": {"barrier for hopping, in the easiest direction": {"r²SCAN+rVV10": 0.385, "PBEsol": 0.989, "RPBE": 0.752}, "barrier for exchange with a surface atom": {"PBEsol": 0.717}, "adsorption energy": {"r²SCAN+rVV10": -2.552, "PBEsol": -3.846, "RPBE": -2.709}}, "agreement_between_methods": ["The barrier for hopping spans 0.604 eV among these 3 methods, or 85% of their mean size.", "The adsorption energy spans 1.294 eV among these 3 methods, or 43% of their mean size.", "They agree on the sign of each energy that more than one of them gives."], "rates_per_second": {"about": "At 25, 100, 250 and 400 °C, for crossing one copy of that saddle from the site that its barrier counts from, by transition-state theory with no tunnelling or recrossing. Every method takes r²SCAN+rVV10's prefactors, which treat the adatom alone, on a held slab, as a quantum harmonic oscillator. The prefactors haven't been checked against measurements, and an error of 0.1 eV in a barrier changes a rate 49-fold at 25 °C and 5.6-fold at 400 °C.", "hopping, in the easiest direction": {"prefactor": "3.8e12, 3.8e12, 3.8e12, 3.8e12 (from vibrations of 2.5, 3.4 and 5.0 THz at the site, and 2.9 and 3.9 THz across the saddle)", "r²SCAN+rVV10": "1.2e6, 2.4e7, 7.4e8, 4.9e9", "PBEsol": "7.3e-5, 1.7e-1, 1.1e3, 1.5e5", "RPBE": "7.4e-1, 2.6e2, 2.1e5, 8.8e6", "fastest_over_slowest": "1.6e10, 1.4e8, 6.6e5, 3.3e4"}, "exchange with a surface atom": {"prefactor": "3.8e12, 3.8e12, 3.8e12, 3.8e12 (assumed to be that for hopping in the easiest direction, so these rates may be tenfold off or more)", "PBEsol": "2.9e0, 7.9e2, 4.7e5, 1.6e7"}}, "routes_in_r²SCAN+rVV10": {"barrier for hopping, in the easiest direction": "Routes of this height span the whole plane. On the corrected potential one of them has 3 moves, of 1.1, 2.5 and 2.4 Å, and advances by (2.8, 4.9) Å."}, "sites_and_saddles_in_r²SCAN+rVV10": {"lowest site": {"place": "0.4 Å from a bridge", "nearest_neighbours_A": "1 Ti at 2.19", "height_over_the_clean_slab's_outermost_atom_A": 1.58, "most_displaced_atom_of_the_slab": "Al, by 0.27 Å", "adatom's_Hirshfeld_moment_muB": 0.4, "cell's_moment_muB": 0.45, "change_in_the_work_function_eV": -0.24, "atoms_around_the_adatom_A": "Mo 0.00 0.00 0.00; Ti 0.54 -0.92 -1.91; Al -1.01 1.71 -1.54; Al 1.81 1.56 -1.34; Al -2.26 -0.81 -1.35; Al 3.34 -0.90 -1.56; Al -0.93 -3.34 -1.58; Al 0.41 0.78 -4.06; Al 1.92 -3.35 -1.60"}, "saddle of the hop": {"energy_over_the_lowest_site_eV": 0.385, "place": "a bridge", "nearest_neighbours_A": "2 Al at 2.59, 1 Al at 2.88, 1 Ti at 3.26", "height_over_the_clean_slab's_outermost_atom_A": 1.92, "most_displaced_atom_of_the_slab": "Al, by 0.20 Å", "adatom's_Hirshfeld_moment_muB": 3.88, "cell's_moment_muB": 4.1, "change_in_the_work_function_eV": -0.35, "adatom's_rough_share_of_the_motion_along_the_path": 0.91, "atoms_around_the_adatom_A": "Mo 0.00 0.00 0.00; Al 1.52 -0.14 -2.09; Al -1.52 -0.14 -2.09; Al 0.00 2.25 -1.80; Ti 0.00 -2.51 -2.09; Ti 2.83 2.32 -2.18; Ti -2.84 2.32 -2.18; Al 2.85 -2.59 -1.93; Al -2.85 -2.59 -1.93"}, "other site 1": {"energy_over_the_lowest_site_eV": 0.366, "place": "an fcc hollow (above no atom of the second layer)", "nearest_neighbours_A": "1 Al at 2.65, 2 Al at 2.66", "height_over_the_clean_slab's_outermost_atom_A": 1.98, "most_displaced_atom_of_the_slab": "Al, by 0.10 Å", "adatom's_Hirshfeld_moment_muB": 4.02, "cell's_moment_muB": 4.54, "change_in_the_work_function_eV": -0.35, "atoms_around_the_adatom_A": "Mo 0.00 0.00 0.00; Al 1.45 -0.84 -2.06; Al -0.01 1.69 -2.05; Al -1.47 -0.84 -2.05; Ti 2.81 1.63 -2.22; Ti -0.01 -3.26 -2.22; Ti -2.84 1.63 -2.22"}}, "in_the_other_searches": {"PBEsol": {"lowest site": {"place": "0.5 Å from a bridge", "nearest_neighbours_A": "1 Ti at 2.15", "size_of_the_adatom's_moment_muB": 0.0}, "saddle of the easiest hop": {"place": "an hcp hollow (above an atom of the second layer)", "nearest_neighbours_A": "1 Al at 2.41, 2 Al at 2.43", "size_of_the_adatom's_moment_muB": 0.0}}}, "clean_surface": {"work_function_eV": {"r²SCAN+rVV10": 4.19, "PBEsol": 4.15, "RPBE": 3.98}, "top_layer's_d_band_centre_from_the_Fermi_level_eV": {"r²SCAN+rVV10": {"Ti": 1.06}}}, "free_atom": {"moment_muB": {"r²SCAN+rVV10": 6.0, "PBEsol": 6.0, "RPBE": 6.0}}, "run_times": ["r²SCAN+rVV10 relaxation of a bulk metal in the DFT code (1 atoms): 7 s on 8 vCPUs (AMD EPYC).", "r²SCAN+rVV10 relaxation of a clean slab (64 atoms): 139 s on 16 vCPUs (AMD EPYC).", "search for sites and paths on the learned potential PET-MAD-S v1.6.0 (65 atoms): 307 s on 8 vCPUs (Intel Xeon).", "r²SCAN+rVV10 single points that steer the search in the DFT code, 7 runs (65 atoms): 13 to 15 s each on one H100.", "search for sites and paths on the learned potential PET-OMat-S v1.0.0, corrected to the DFT points so far, 6 runs (65 atoms): 147 to 633 s each on 8 vCPUs (AMD EPYC, Intel Xeon).", "r²SCAN+rVV10 points that settle a minimum, and its search for lower states, in the DFT code, 2 runs (65 atoms): 30 to 37 s each on one H100.", "r²SCAN+rVV10 points that settle a saddle, and its search for lower states, in the DFT code (65 atoms): 51 s on one H100.", "r²SCAN+rVV10 single point of a clean slab, with the search for lower states, in the DFT code (64 atoms): 287 s on 16 vCPUs (AMD EPYC 9755).", "r²SCAN+rVV10 states of a free atom in the DFT code (1 atoms): 25 s on 8 vCPUs (AMD EPYC).", "r²SCAN+rVV10 single points for the adatom's vibrations in the DFT code, 2 runs (65 atoms): 25 to 29 s each on one H100.", "PBEsol relaxation of a bulk metal in the DFT code (1 atoms): 5 s on 8 vCPUs (AMD EPYC).", "PBEsol relaxation of a clean slab, 2 runs (64 atoms): 14 to 130 s each on 16 vCPUs (AMD EPYC, Intel Xeon).", "PBEsol single point of a clean slab, with the search for lower states, in the DFT code (64 atoms): 128 s on 16 vCPUs (Intel Xeon 6975P-C).", "PBEsol states of a free atom in the DFT code (1 atoms): 10 s on 8 vCPUs (AMD EPYC).", "PBEsol points that settle a minimum, and its search for lower states, in the DFT code, 2 runs (65 atoms): 28 to 32 s each on one H100.", "PBEsol points that settle a saddle, and its search for lower states, in the DFT code, 3 runs (65 atoms): 30 to 45 s each on one H100.", "PBEsol single points that steer the search in the DFT code, 6 runs (65 atoms): 9 to 16 s each on one H100.", "RPBE relaxation of a bulk metal in the DFT code (1 atoms): 6 s on 8 vCPUs (AMD EPYC).", "RPBE relaxation of a clean slab, 2 runs (64 atoms): 14 to 85 s each on 16 vCPUs (AMD EPYC).", "RPBE single point of a clean slab, with the search for lower states, in the DFT code (64 atoms): 103 s on 16 vCPUs (AMD EPYC).", "RPBE states of a free atom in the DFT code (1 atoms): 9 s on 8 vCPUs (AMD EPYC).", "RPBE points that settle a minimum, and its search for lower states, in the DFT code (65 atoms): 30 s on one H100.", "RPBE points that settle a saddle, and its search for lower states, in the DFT code (65 atoms): 29 s on one H100."]}